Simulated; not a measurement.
{"material": "amorphous C₃₈H₃₃Si₂₉ at 2.379 g/cm³", "nominal_atomic_percent": {"C": 38.0, "H": 33.0, "Si": 29.0}, "how_its_cells_were_made": "Learned potentials (NEPs) cooled 6 melts of about 128 atoms (starting temperature 3400 to 4000 K) at 7.5 to 32 K/ps, at the stated density. Of several coolings of each, the amorphous one of lowest energy was annealed by the learned potential PET-MAD. The amorphous ones were 6 from the NEP fitted to PBEsol. VASP, in r²SCAN+rVV10 without spin, then relaxed each glass's atoms at 0 K. Springs hindered gas molecules from forming while it was hot. The density is an input. So fast a quench leaves far more dangling bonds than a real film has, and the composition may really crystallise or unmix.", "cell": "Number 6 of 6. One cell's values scatter about the glass's.", "atoms_in_the_cell": {"C": 49, "H": 42, "Si": 37}, "structure": {"method": "A learned potential's quench, last relaxed in r²SCAN+rVV10 by our DFT code.", "cubic_cell_side_angstrom": 10.524, "positions_angstrom": {"C": [[5.41, 10.26, 6.65], [5.1, 1.53, 9.05], [5.38, 0.91, 3.68], [9.44, 5.14, 4.2], [0.51, 1.25, 2.65], [0.43, 5.09, 9.61], [3.44, 5.59, 10.37], [4.5, 6.74, 10.23], [6.5, 5.35, 4.11], [2.53, 8.57, 1.19], [6.59, 1.41, 0.97], [8.36, 2.51, 3.86], [1.68, 4.07, 1.83], [7.41, 7.45, 6.07], [4.0, 9.64, 9.4], [2.89, 10.03, 4.78], [3.85, 5.49, 5.27], [10.24, 2.91, 7.69], [4.71, 7.21, 7.4], [2.72, 1.34, 7.26], [8.09, 3.74, 9.96], [0.31, 6.5, 6.95], [2.49, 2.84, 9.79], [5.19, 8.22, 4.55], [7.98, 0.74, 8.71], [7.18, 6.15, 1.72], [2.01, 7.68, 4.09], [0.17, 9.69, 5.72], [7.08, 4.06, 6.3], [1.44, 7.45, 1.03], [0.61, 10.29, 9.0], [4.81, 3.7, 2.16], [8.02, 10.2, 2.8], [7.91, 6.3, 8.87], [7.95, 0.43, 5.55], [0.66, 10.25, 2.55], [7.65, 7.35, 2.58], [4.14, 6.4, 2.45], [8.74, 8.98, 0.25], [2.75, 2.61, 4.4], [0.41, 0.71, 5.86], [5.57, 9.12, 1.1], [1.65, 7.29, 7.05], [5.5, 5.95, 7.74], [5.39, 9.65, 10.17], [7.05, 2.86, 7.27], [2.28, 4.43, 7.13], [2.16, 7.36, 8.5], [6.5, 4.09, 9.99]], "H": [[10.01, 2.91, 6.6], [10.51, 6.42, 5.92], [9.43, 6.19, 4.49], [0.43, 7.86, 1.05], [8.36, 3.18, 0.34], [9.57, 9.15, 0.94], [9.29, 5.99, 0.73], [2.34, 1.77, 9.94], [4.03, 0.73, 1.26], [4.45, 3.62, 7.88], [8.74, 7.29, 2.72], [10.32, 9.79, 3.03], [10.44, 1.5, 3.52], [1.33, 4.91, 4.59], [7.16, 6.47, 0.68], [0.83, 9.45, 8.31], [8.31, 8.03, 6.25], [10.32, 4.66, 4.63], [7.91, 5.34, 1.77], [0.54, 10.01, 1.5], [8.87, 2.72, 2.92], [10.06, 7.04, 7.5], [4.97, 5.05, 7.42], [8.13, 7.36, 8.74], [8.78, 0.22, 2.24], [0.98, 4.71, 2.38], [2.23, 0.6, 0.55], [8.57, 9.57, 3.5], [10.4, 1.58, 1.82], [7.58, 1.4, 1.4], [10.12, 9.45, 4.82], [1.47, 6.74, 1.86], [3.35, 3.06, 10.42], [3.57, 4.87, 9.57], [9.03, 8.87, 8.13], [8.88, 7.94, 10.47], [2.98, 1.79, 1.88], [1.35, 6.86, 3.82], [10.5, 2.62, 0.16], [10.05, 9.35, 6.53], [4.45, 1.57, 9.92], [9.55, 5.09, 3.11]], "Si": [[2.26, 1.12, 5.43], [6.46, 0.56, 9.81], [8.49, 2.57, 8.47], [5.92, 3.09, 0.91], [1.96, 2.43, 2.71], [5.69, 5.39, 2.52], [5.72, 8.35, 6.39], [2.31, 9.88, 10.29], [4.74, 10.05, 4.82], [3.87, 7.88, 8.87], [5.31, 0.32, 1.86], [4.62, 2.64, 3.88], [4.27, 7.78, 1.21], [7.24, 5.87, 7.11], [0.81, 1.17, 7.69], [6.08, 5.92, 9.5], [1.04, 3.67, 0.09], [2.47, 4.28, 5.25], [7.38, 8.91, 1.6], [4.2, 0.31, 7.96], [5.78, 3.08, 8.55], [5.43, 4.44, 5.25], [9.21, 9.9, 9.19], [7.91, 4.2, 4.6], [9.12, 5.36, 9.93], [1.71, 6.43, 9.96], [3.8, 6.98, 4.14], [1.74, 8.64, 5.64], [2.16, 9.23, 3.04], [0.58, 4.72, 7.8], [6.8, 7.21, 4.29], [3.38, 4.92, 1.59], [9.32, 1.44, 5.22], [2.92, 3.0, 8.0], [7.02, 0.8, 6.97], [7.24, 0.92, 3.95], [3.15, 6.19, 6.9]]}}, "density": {"method": "It's an input.", "g_per_cm3": 2.38}, "pressure": {"method": "The static pressure at that density, in r²SCAN+rVV10 by our DFT code.", "known_error": "It was within 1.5 GPa of VASP's in 19 films. It depends on the quench, and isn't a prediction of a deposited film's stress.", "gpa": 1.9}, "thermal_conductivity": {"method": "Calculated by the harmonic theory of Allen and Feldman, in r²SCAN+rVV10 without spin, by our plane-wave PAW DFT code. That relaxed the cell's atoms again at its volume, to 0.003 eV/Å, and found its force constants by perturbation theory, at 500 eV and the k-point (¼, ¼, ¼). They were interpolated to 4×4×4 wavevectors, with the long-ranged forces of the Born charges. A mode's diffusivity sums its couplings to the others by the heat flux, and we gave that sum's delta function a Gaussian's standard deviation of 1.9 meV, which is four spacings of the lower half of the modes. The modes have Bose–Einstein statistics, and the structure is frozen at every temperature. Anharmonicity, the long free paths of sound waves, any electrons' heat and a film's interfaces are left out.", "known_error": "It failed its check, and can read far too low. For 17 films of silicon nitride, silicon and carbon at room temperature, it gave a median 0.7 of the measured value, and 0.4 to 1.0 for eight in ten. It told them apart no better than one constant does. Hydrogenated silicon came out at a third of the measured value, and a bulk diamond-like carbon at under a tenth. Three carbon films read 0.8 to 1.5 at room temperature, and 0.4 to 0.9 at 100 K.", "cautions": ["Some of these results are doubtful; see the notes after them."], "at_300_k_w_per_m_k": 1.0, "along_x_y_and_z_at_300_k_w_per_m_k": [0.837, 1.12, 1.05], "by_temperature_w_per_m_k": {"100 K": 0.43, "150 K": 0.652, "200 K": 0.809, "250 K": 0.921, "300 K": 1.0, "400 K": 1.11, "500 K": 1.17, "600 K": 1.21}, "notes_on_the_results": {"cautions": ["In this cell, halving or doubling the Gaussian changes the value at 100 K by 18%."]}}, "dielectric_response": {"method": "Perturbation theory in r²SCAN+rVV10 by our DFT code, on a shifted 2×2×2 mesh, with the ions' part from the harmonic modes at Γ. One soft mode can dominate that part in a cell.", "known_error": "These weren't checked against measurements, and defect levels in a quenched cell's gap can inflate them. In 16 cells the electronic constant was a median 7% above that of a method in VASP, and the static one 11%.", "electronic_dielectric_constant": 6.73, "static_dielectric_constant": 10.8, "mean_born_charges_e": {"C": -1.75, "H": -0.1, "Si": 2.42}}, "run_times": ["r²SCAN+rVV10 relaxation, perturbation theory with a field and Allen–Feldman sums in our DFT code (128 atoms): 721 s on 16 vCPUs (AMD EPYC)."]}